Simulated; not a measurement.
{"material": "amorphous SiO₂/largely crystalline HfO₂ with an oxide layer of Ge, at 10.9×10¹⁴ cations/cm²", "family": "thinner and thicker dipole layers between amorphous silica and largely crystalline hafnia", "design": {"dopant": "Ge", "codopant": null, "share": 50, "cations": 12}, "added_cations_1e14_per_cm2": {"Ge": 10.88}, "method": "Learned potentials made this structure. NEP89 quenched the two films, and PET-MAD relaxed them, and then, with every mass set to 25 u, melted the middle of the stack at 5000 K, held it at 3200 K for 4.5 ps, cooled it to 1400 K in 9 ps and then to 100 K, and relaxed it. r²SCAN at 500 eV (PAW, Γ point, dipole correction) then relaxed it for up to 12 steps, towards 0.12 eV/Å. Atoms tagged 0 stayed where the potentials put them, and those tagged 2 moved as one body. The undoped stacks' and crystalline oxides' values were calculated beforehand in the DFT code, with the same PAW files. A threshold shift is the vacuum step of a blank, which is the same stack with a layer of HfO₂, less this stack's. The blank's layer has as many cations as this one. What HSE06 adds to the blank is taken from a blank with eight. No cell was tested for whether bonds still join the silica to the hafnia.", "check_against_measurements": "At this dose the method failed its check. With La, Al and Y, mean shifts from the blank were 0.37 V off, where predicting no shift gives 0.29, though the three came out in the measured order. From the stack with no layer, which wasn't the check's zero, they were 0.20 V off. The measured values were interpolated or scaled from other doses, and the other elements and quantities are unchecked at this one. No measured shift was compared for Ge.", "limits": "There is no silicon channel, gate metal or fixed charge, and the layer was put at the interface by hand. The potentials have no explicit long-range electrostatics. PET-MAD's energies favour large dipoles more than r²SCAN's do, so it probably exaggerates differences between layers. The slab's free faces can set its gap. The melt's height is fixed by an assumed volume for each oxide, which the added thickness mostly repeats.", "note": "This is one small glass. Its step scatters from glass to glass by 0.6 to 1.2 V, depending on the layer, so only the mean of many is a prediction. A state's shares are as the DFT code divides it among the atoms, and another division would give other shares.", "zero_of_the_shifts": "The blank only adds HfO₂ to HfO₂, which should shift nothing, yet its vacuum step lies 0.41 ± 0.05 V from that of the stack with no layer, for an unknown cause. So the zero of these shifts is unsure by about that much, and those from the blank were mostly more negative than the measured ones. This layer's mean shift is negative from the blank and positive from the stack with no layer, so the calculation doesn't show which way it moves a threshold.", "threshold_shift_of_all_cells_V": {"mean": -0.323, "standard_error": 0.074, "cells": 127, "mean_from_the_stack_with_no_layer": 0.088}, "r2SCAN": {"vacuum_step_hafnia_less_silica_eV": -2.031, "slab_gap_eV": 3.783, "highest_filled_state_shares": {"O": 0.96, "Si": 0.0, "Hf": 0.04, "Ge": 0.0}, "lowest_empty_state_shares": {"O": 0.61, "Si": 0.01, "Hf": 0.05, "Ge": 0.33}, "threshold_shift_V": -0.04, "largest_force_left_eV_per_angstrom": 0.077, "dopants": {"Ge": {"effective_coordination_number": 4.1, "oxygen_bond_angstrom": 1.773, "share_of_its_oxygens_on_Si": 0.22, "share_of_its_oxygens_on_Hf": 0.47}}, "Si_O_Si_bridges": 44, "oxygens_on_one_Si": 8, "O_O_bonds": 0}, "structure_from_the_learned_potentials": {"cell_angstrom": [10.5, 10.5, 31.0], "elements": "O O O Si O O Si Si O O O O O O Si O O Si Si O O O Si O O Si Si Si Si O O O Si Si O O O O O O O O O Si O Si O O O O O O Si Si Si O Si O Si O Si O O Si O Si Si O O O O O O O Hf Hf O O O Hf O O O Hf O Hf Hf O O O O Hf O Hf O O Hf O Hf O Hf O O Hf O Hf O O O O O O Hf O O O O Hf Hf Hf O O O O O Hf O Hf O O O Hf Hf Hf O O Hf O Hf O O O O O O O O O O O O Ge Ge Ge O O Ge O O O O O O Ge Ge O Ge O O Ge O O Ge Ge Ge O O O O Ge", "tags": "010101000100110001111001111100000010100001110011001100111000000011110011212111122111122221111111211112222122122221112211222111121211211221221121111111111111111111111111111111111111", "positions_angstrom": [[1.491, 1.993, 9.117], [3.797, 2.818, 10.822], [9.067, 2.102, 5.611], [5.038, 8.345, 12.195], [9.126, 8.83, 7.769], [3.464, 5.188, 11.999], [10.117, 4.784, 8.493], [3.852, 3.66, 6.78], [1.049, 8.034, 7.836], [2.244, 10.336, 13.817], [8.272, 7.332, 5.768], [5.706, 0.946, 8.338], [7.331, 2.249, 9.992], [0.388, 10.137, 9.307], [5.2, 6.271, 7.395], [8.322, 10.027, 5.574], [3.523, 3.583, 8.34], [0.61, 1.018, 10.097], [4.286, 3.758, 12.099], [7.565, 5.965, 14.417], [8.678, 9.063, 12.083], [2.605, 4.09, 5.868], [10.39, 8.672, 8.771], [1.302, 0.799, 11.569], [9.084, 6.466, 12.051], [8.43, 2.302, 11.214], [7.473, 10.101, 11.762], [9.769, 5.053, 11.617], [1.323, 4.971, 6.242], [8.034, 4.657, 5.965], [4.728, 7.453, 6.389], [4.507, 6.543, 8.842], [7.152, 0.854, 9.089], [3.943, 8.838, 6.685], [1.88, 4.349, 10.136], [4.949, 4.838, 6.69], [9.827, 4.851, 10.029], [9.481, 3.463, 7.789], [6.614, 1.457, 5.892], [8.233, 0.871, 7.87], [0.058, 4.29, 5.503], [7.299, 10.124, 10.121], [3.944, 2.972, 13.463], [3.688, 7.762, 9.506], [1.112, 4.947, 7.87], [1.286, 8.006, 6.223], [9.756, 1.78, 10.453], [3.684, 8.234, 13.079], [4.82, 10.1, 6.258], [6.773, 6.34, 7.656], [8.885, 3.698, 12.014], [10.052, 7.858, 10.119], [9.26, 3.594, 6.172], [5.319, 1.043, 6.748], [2.692, 3.081, 9.606], [0.819, 5.406, 12.077], [1.18, 0.882, 13.183], [9.29, 6.03, 7.853], [9.034, 8.709, 6.144], [0.013, 8.662, 5.495], [8.076, 6.075, 6.772], [2.578, 8.879, 5.834], [1.52, 6.485, 5.745], [8.101, 0.973, 6.247], [6.073, 9.601, 12.433], [2.157, 5.574, 11.13], [9.776, 7.929, 11.729], [0.693, 8.274, 12.483], [3.565, 8.89, 8.264], [4.25, 2.17, 6.352], [10.257, 0.42, 13.821], [7.889, 1.122, 12.224], [6.784, 5.347, 24.799], [8.047, 0.445, 15.194], [4.072, 5.584, 24.899], [4.319, 9.037, 21.129], [2.174, 3.98, 21.553], [2.98, 9.214, 16.937], [0.106, 5.428, 19.793], [4.188, 1.681, 24.938], [8.096, 0.232, 24.941], [8.502, 0.317, 20.151], [0.945, 1.47, 19.454], [9.168, 9.013, 21.067], [5.689, 0.06, 21.083], [6.853, 7.274, 24.112], [1.29, 3.54, 23.329], [5.15, 7.297, 25.332], [10.37, 3.464, 24.918], [9.994, 3.423, 21.035], [5.51, 10.088, 16.188], [1.165, 3.519, 19.807], [3.008, 0.859, 21.23], [3.516, 4.57, 17.813], [8.137, 1.303, 22.564], [4.664, 0.68, 18.633], [9.446, 9.054, 24.734], [10.146, 8.603, 19.275], [3.822, 5.256, 21.076], [6.565, 6.423, 17.294], [8.419, 2.262, 20.793], [7.912, 8.032, 25.505], [8.199, 6.157, 22.968], [9.062, 5.084, 24.492], [5.579, 1.93, 23.505], [4.54, 1.946, 20.383], [2.602, 2.09, 23.856], [4.782, 5.371, 23.084], [0.538, 10.054, 21.497], [2.218, 4.996, 24.336], [2.867, 10.473, 25.098], [8.371, 8.987, 23.023], [6.274, 3.852, 23.35], [5.357, 8.792, 18.766], [3.22, 9.324, 22.769], [2.272, 6.701, 21.745], [10.145, 6.744, 24.978], [4.061, 8.91, 24.568], [6.868, 3.802, 18.269], [6.322, 6.887, 19.253], [4.519, 3.631, 25.413], [5.38, 10.491, 25.058], [7.907, 3.271, 24.397], [4.875, 3.51, 21.546], [10.152, 7.273, 21.443], [9.105, 5.369, 21.205], [7.627, 3.888, 21.833], [9.273, 1.776, 24.275], [4.887, 7.121, 20.81], [0.094, 0.326, 24.886], [2.564, 9.101, 19.918], [6.907, 10.405, 19.015], [6.716, 0.091, 23.432], [1.172, 7.105, 19.919], [8.986, 3.097, 18.58], [2.765, 7.324, 24.794], [1.575, 0.194, 23.365], [5.165, 5.04, 19.18], [1.182, 6.801, 23.587], [5.686, 8.745, 23.165], [0.295, 1.784, 22.877], [10.446, 5.117, 22.939], [0.724, 8.77, 23.701], [7.466, 8.289, 20.266], [8.022, 9.358, 17.791], [1.69, 7.661, 14.972], [2.629, 5.639, 19.41], [4.575, 8.478, 10.644], [3.396, 6.289, 16.844], [2.948, 3.366, 15.929], [7.041, 1.546, 17.566], [4.644, 3.387, 15.07], [2.291, 7.601, 16.609], [6.59, 0.969, 15.983], [5.893, 7.016, 12.524], [1.092, 3.893, 17.817], [9.745, 0.481, 15.487], [1.384, 2.419, 13.695], [3.259, 3.076, 19.296], [9.183, 7.172, 16.51], [5.868, 4.268, 12.24], [5.22, 3.694, 16.992], [5.039, 5.088, 14.753], [2.052, 8.606, 13.566], [9.627, 8.552, 17.549], [7.718, 5.441, 19.628], [6.114, 5.571, 13.453], [6.6, 2.373, 19.793], [10.427, 9.733, 16.485], [1.289, 3.132, 15.267], [5.881, 2.138, 14.929], [0.124, 4.396, 15.538], [1.661, 0.141, 20.275], [9.918, 3.688, 17.133], [7.838, 6.14, 16.135], [0.002, 2.009, 16.184], [8.25, 4.461, 16.728], [1.001, 7.445, 17.759], [2.437, 6.994, 10.316], [4.456, 9.792, 17.562]]}, "structure_after_r2SCAN": {"cell_angstrom": [10.5, 10.5, 31.0], "elements": "O O O Si O O Si Si O O O O O O Si O O Si Si O O O Si O O Si Si Si Si O O O Si Si O O O O O O O O O Si O Si O O O O O O Si Si Si O Si O Si O Si O O Si O Si Si O O O O O O O Hf Hf O O O Hf O O O Hf O Hf Hf O O O O Hf O Hf O O Hf O Hf O Hf O O Hf O Hf O O O O O O Hf O O O O Hf Hf Hf O O O O O Hf O Hf O O O Hf Hf Hf O O Hf O Hf O O O O O O O O O O O O Ge Ge Ge O O Ge O O O O O O Ge Ge O Ge O O Ge O O Ge Ge Ge O O O O Ge", "tags": "010101000100110001111001111100000010100001110011001100111000000011110011212111122111122221111111211112222122122221112211222111121211211221221121111111111111111111111111111111111111", "positions_angstrom": [[1.491, 1.993, 9.117], [3.758, 2.74, 10.764], [9.067, 2.102, 5.611], [4.977, 8.338, 12.168], [9.126, 8.83, 7.769], [3.442, 5.137, 11.957], [10.117, 4.784, 8.493], [3.852, 3.66, 6.78], [1.049, 8.034, 7.836], [2.153, 10.288, 13.828], [8.272, 7.332, 5.768], [5.706, 0.946, 8.338], [7.36, 2.247, 9.977], [0.376, 10.139, 9.272], [5.2, 6.271, 7.395], [8.322, 10.027, 5.574], [3.523, 3.583, 8.34], [0.618, 0.998, 10.077], [4.216, 3.68, 12.022], [7.438, 5.871, 14.229], [8.616, 9.03, 12.056], [2.605, 4.09, 5.868], [10.39, 8.672, 8.771], [1.358, 0.686, 11.502], [9.064, 6.45, 12.03], [8.426, 2.282, 11.22], [7.425, 10.084, 11.754], [9.751, 5.036, 11.615], [1.323, 4.971, 6.242], [8.034, 4.657, 5.965], [4.728, 7.453, 6.389], [4.507, 6.543, 8.842], [7.152, 0.854, 9.089], [3.943, 8.838, 6.685], [1.857, 4.326, 10.122], [4.949, 4.838, 6.69], [9.817, 4.831, 10.029], [9.481, 3.463, 7.789], [6.614, 1.457, 5.892], [8.233, 0.871, 7.87], [0.058, 4.29, 5.503], [7.263, 10.118, 10.116], [3.805, 2.888, 13.358], [3.666, 7.756, 9.49], [1.112, 4.947, 7.87], [1.286, 8.006, 6.223], [9.78, 1.746, 10.52], [3.64, 8.223, 13.08], [4.82, 10.1, 6.258], [6.773, 6.34, 7.656], [8.868, 3.682, 12.013], [10.013, 7.84, 10.088], [9.26, 3.594, 6.172], [5.319, 1.043, 6.748], [2.669, 3.069, 9.574], [0.805, 5.387, 12.067], [1.112, 0.79, 13.093], [9.29, 6.03, 7.853], [9.034, 8.709, 6.144], [0.013, 8.662, 5.495], [8.076, 6.075, 6.772], [2.578, 8.879, 5.834], [1.52, 6.485, 5.745], [8.101, 0.973, 6.247], [6.031, 9.57, 12.434], [2.132, 5.554, 11.106], [9.724, 7.915, 11.688], [0.656, 8.295, 12.378], [3.565, 8.89, 8.264], [4.25, 2.17, 6.352], [10.165, 0.296, 13.649], [7.836, 1.107, 12.209], [6.321, 5.145, 24.535], [7.86, 0.208, 14.939], [3.609, 5.382, 24.635], [3.912, 8.897, 20.9], [1.786, 3.786, 21.316], [2.714, 9.095, 16.693], [-0.298, 5.268, 19.536], [3.726, 1.479, 24.674], [7.633, 0.03, 24.677], [8.156, 0.107, 19.931], [0.58, 1.313, 19.226], [8.789, 8.803, 20.843], [5.326, -0.122, 20.866], [6.391, 7.072, 23.848], [0.827, 3.338, 23.065], [4.688, 7.095, 25.068], [9.907, 3.262, 24.654], [9.634, 3.264, 20.799], [5.271, 9.95, 15.896], [0.794, 3.38, 19.558], [2.713, 0.616, 20.883], [3.182, 4.399, 17.594], [7.688, 1.096, 22.314], [4.403, 0.547, 18.333], [8.984, 8.853, 24.47], [9.805, 8.392, 19.077], [3.442, 5.064, 20.825], [6.284, 6.28, 17.062], [8.084, 2.064, 20.582], [7.45, 7.83, 25.241], [7.736, 5.955, 22.704], [8.6, 4.882, 24.228], [5.116, 1.729, 23.241], [4.219, 1.759, 20.086], [2.14, 1.889, 23.592], [4.32, 5.169, 22.82], [0.186, 9.869, 21.225], [1.755, 4.795, 24.072], [2.404, 10.271, 24.834], [7.908, 8.786, 22.759], [5.811, 3.651, 23.086], [5.09, 8.65, 18.467], [2.768, 9.152, 22.512], [1.887, 6.503, 21.509], [9.683, 6.542, 24.714], [3.599, 8.709, 24.304], [6.59, 3.663, 18.072], [5.932, 6.727, 19.003], [4.057, 3.43, 25.149], [4.917, 10.29, 24.794], [7.444, 3.069, 24.133], [4.528, 3.33, 21.271], [9.788, 7.075, 21.257], [8.702, 5.187, 20.952], [7.255, 3.674, 21.596], [8.811, 1.574, 24.011], [4.453, 6.97, 20.515], [-0.368, 0.124, 24.622], [2.182, 8.895, 19.649], [6.631, 10.261, 18.708], [6.253, -0.111, 23.168], [0.816, 6.915, 19.704], [8.691, 2.934, 18.353], [2.302, 7.122, 24.53], [1.113, -0.007, 23.101], [4.806, 4.871, 18.949], [0.719, 6.6, 23.323], [5.224, 8.543, 22.901], [-0.179, 1.577, 22.601], [9.99, 4.916, 22.691], [0.261, 8.569, 23.437], [7.147, 8.003, 20.038], [7.764, 9.184, 17.543], [1.529, 7.502, 14.781], [2.216, 5.402, 19.184], [4.506, 8.515, 10.631], [3.148, 6.175, 16.725], [2.702, 3.286, 15.746], [6.832, 1.335, 17.304], [4.503, 3.293, 14.951], [2.042, 7.467, 16.44], [6.408, 0.791, 15.702], [5.781, 6.96, 12.406], [0.784, 3.734, 17.558], [9.551, 0.319, 15.273], [1.221, 2.348, 13.545], [2.913, 2.898, 19.06], [8.96, 6.971, 16.362], [5.799, 4.166, 12.148], [4.932, 3.523, 16.799], [4.923, 4.999, 14.632], [1.986, 8.568, 13.495], [9.372, 8.39, 17.334], [7.326, 5.222, 19.374], [5.971, 5.502, 13.314], [6.293, 2.179, 19.531], [10.202, 9.572, 16.296], [1.042, 3.051, 15.109], [5.777, 2.068, 14.737], [-0.19, 4.26, 15.309], [1.301, -0.05, 19.984], [9.601, 3.514, 16.886], [7.594, 5.998, 15.952], [-0.268, 1.871, 15.977], [7.946, 4.299, 16.51], [0.735, 7.322, 17.563], [2.419, 6.971, 10.299], [4.211, 9.663, 17.261]]}, "run_times": ["melt and quench of 2 cells with the learned potential PET-MAD, 64 runs (180 atoms): 3,212 to 9,440 s each on 4 vCPUs (AMD EPYC, Intel Xeon).", "r²SCAN relaxation, 128 runs (180 atoms): 86 to 940 s each on 16 vCPUs (AMD EPYC, Intel Xeon).", "HSE06 single point, 4 runs (180 atoms): 495 to 1,134 s each on 16 vCPUs (AMD EPYC)."]}